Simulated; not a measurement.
{"formula": "Ba3PtS2", "space_group": "Immm", "property": "relaxed structure and formation energy", "method": {"name": "r²SCAN+rVV10", "program": "our DFT code", "known_error": "On compounds with a large volume per atom in our tests, it missed measured formation enthalpies by 0.06 eV per atom and volumes by 1.7% on average. Its competing phases and elements may have used any of our builds. Put on one zero, their energies agreed within 0.13 meV per atom in nine of ten, but about one magnetic run in fifty ended in another state."}, "notes": ["A learned potential took the relaxation's first steps, and DFT finished it. No distortion of lower symmetry was looked for, except any that an order of spins or orbitals brings, so the crystal may be unstable against one.", "The values with spin–orbit coupling rest on a further run, with no atom moved. All the others leave it out. In our tests on six compounds, our DFT code and VASP differed by 0.01 eV per atom on average in the coupling's effect on the formation energy.", "The hull is built from a list of measured and predicted phases of these elements, in the same method. Most of those were relaxed by a learned potential and then loosely by DFT, which in a few left the potential's cell as it was.", "In our tests the cohesive energies of 22 transition metals missed by 0.4 eV per atom on average, and a compound carries its elements' errors in proportion.", "A label such as Ba1 counts that element's sites, in the structure's order.", "The formation energy is relative to bcc Ba, fcc Pt and orthorhombic S₈.", "Our list of phases has no other structure of this formula, so none was compared.", "The gap in r²SCAN+rVV10 is typically 20 to 30% too narrow, by our tests.", "With spin–orbit coupling a gap in r²SCAN+rVV10 is usually too narrow, so it needn't be nearer the real one than the gap without."], "values": {"formation_energy_eV_per_atom": -1.855, "energy_above_hull_meV_per_atom": 61, "cohesive_energy_eV_per_atom": 5.01, "band_gap_eV": 2.31, "gap_is_direct": true, "least_direct_gap_eV": 2.31, "density_g_per_cm3": 5.74, "volume_Å3_per_atom": 32.37, "magnetic_order": "none", "formation_energy_with_spin_orbit_eV_per_atom": -1.821, "band_gap_with_spin_orbit_eV": 2.06, "least_direct_gap_with_spin_orbit_eV": 2.06, "dimensions_of_bonding": 3, "is_polar": false, "nearest_neighbours_Å": {"Ba–S": 3.18, "Ba–Pt": 3.19}, "neighbours": {"Ba1": "2 Pt at 3.19 Å and 4 S at 3.19 Å", "Ba2": "4 S (2 at 3.18 and 2 at 3.19 Å) and 2 Pt at 3.19 Å [BaS₄, with angles of 90 and 180°]", "Pt": "6 Ba at 3.19 Å [octahedron]", "S": "6 Ba (2 at 3.18 and 4 at 3.19 Å) [SBa₆ octahedron]"}, "lowest_mixture_of_other_formulas": [{"formula": "BaS", "space_group": "Fm-3m", "share_of_atoms": 0.667, "formation_energy_eV_per_atom": -2.448, "structure_is_from": "the Materials Project"}, {"formula": "BaPt", "space_group": "P6_3/mmc", "share_of_atoms": 0.333, "formation_energy_eV_per_atom": -0.852, "structure_is_from": "the Materials Project"}], "energy_above_that_mixture_meV_per_atom": 61}, "structure": {"cell": {"a": 4.498, "b": 6.372, "c": 13.556}, "sites": [["Ba", "2a", 0, 0, 0], ["Ba", "4i", 0, 0, 0.3329], ["Pt", "2d", 0.5, 0, 0.5], ["S", "4j", 0.5, 0, 0.1674]], "relaxed_in": "r²SCAN+rVV10", "before_relaxation": {"source": "a calculated one from the Alexandria database", "space_group": "Immm", "cell": {"a": 4.55, "b": 6.454, "c": 13.781}, "sites": [["Ba", "2a", 0, 0, 0], ["Ba", "4i", 0, 0, 0.3309], ["Pt", "2d", 0.5, 0, 0.5], ["S", "4j", 0.5, 0, 0.1672]]}}, "notes_on_the_results": {"notes": ["Through its 4 S, Ba1 shares edges with 4 Ba, and corners with 12 Ba (Ba–S–Ba 90 to 180°). Through its 4 S, Ba2 shares edges with 5 Ba, and corners with 10 Ba (Ba–S–Ba 90 to 180°). That count leaves out Pt.", "No moments survive from a start with parallel spins.", "The band gap is direct, at the zone-boundary point k = (0.5, 0.5, 0). Here k is in the reciprocal axes of the conventional cell."]}, "run_times": {"relaxation_and_ground_state": ["The learned potential PET-MAD, first guess at the structure, which DFT may not use (6 atoms): 12 s on 4 vCPUs (AMD EPYC).", "Our DFT code, r²SCAN+rVV10 single point, 3 runs (6 atoms): from 7 s (36 k-points) to 10 s (192 k-points) on 4 vCPUs (AMD EPYC), summing to 26 s.", "Our DFT code, r²SCAN+rVV10 relaxation (6 atoms, 48 k-points, 4 steps): 12 s on 4 vCPUs (AMD EPYC).", "Our DFT code, r²SCAN+rVV10 single point with band energies, 2 runs (6 atoms, 48 k-points): 9 s (bands at 28 k-points) and 15 s (bands at 78 k-points) on 4 vCPUs (AMD EPYC).", "Our DFT code, r²SCAN+rVV10+SOC single point with band energies (6 atoms, 36 k-points, bands at 8 k-points): 15 s on 4 vCPUs (AMD EPYC).", "Our DFT code, r²SCAN+rVV10+SOC single point with band energies (6 atoms, 36 k-points, with a search for the band edges over many further k-points): 10 s on 16 vCPUs (AMD EPYC).", "Together these used 8.6 vCPU-minutes."]}}